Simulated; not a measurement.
{"formula": "NiRuIr", "space_group": "Imm2", "property": "optical response and colour of a metal", "method": {"name": "r²SCAN", "program": "dft", "known_error": "In our tests on 21 metals, its reflectance near 633 nm missed the measured one by 4 percentage points in the median, but by 19 to 28 in copper, TiN and AuAl₂, and in an earlier test by 38 in VN."}, "notes": ["The spectrum is that of independent particles, without local fields or spin–orbit coupling. The free electrons' damping isn't calculated, but taken as 0.1 eV. The transitions between bands are smeared by 0.1 eV, and their lifetimes, which would smooth peaks and dips, are left out.", "A reflectance is a flat surface's at normal incidence, and the colour is that of its mirror reflection in daylight. They and ε are means over polarisations. The film is free-standing and has that mean ε, and the sunlight is AM1.5G. The sphere is far smaller than the wavelength, and a value for a range is a mean over photon energy.", "The lowest plasmon is taken as the first energy at which ε₁ rises through zero with an ε₂ under 2, or under 5 if that zero is sharp."], "structure": {"cell": {"a": 2.683, "b": 3.661, "c": 7.805}, "sites": [["Ni", "2a", 0, 0, 0], ["Ru", "2a", 0, 0, 0.3351], ["Ir", "2a", 0, 0, 0.6667]], "relaxed_in": "r²SCAN", "starting_structure": "a calculated one from the Alexandria database"}, "values": {"unscreened_plasma_energy_of_free_electrons_eV": 6.02, "least_unscreened_plasma_energy_over_polarisations_eV": 5.42, "polarisation_of_plasmon_and_onset": "along a", "lowest_plasmon_eV": null, "interband_onset_eV": null, "reflectance_percent": {"450 nm": 75, "550 nm": 76, "633 nm": 77, "650 nm": 77}, "permittivity_at_633_nm": {"ε1": -28, "ε2": 48}, "interband_ε2": {"0.5 eV": 149, "0.75 eV": 115, "1 eV": 104, "1.25 eV": 79, "1.5 eV": 67, "2 eV": 44, "3 eV": 19, "5 eV": 6.4}, "plasmonic_quality_−ε1/ε2_at_633_nm": 0.58, "colour_CIELAB": {"L*": 90, "a*": 0, "b*": 1, "C*": 1}, "sunlight_absorbed_by_an_opaque_piece_percent": 24, "daylight_through_a_10_nm_film_percent": 8, "width_of_hyperbolic_range_eV": 0.0, "absorption_of_a_small_sphere_in_water_um2_per_um3": {"400 to 700 nm": 6.7, "700 to 1350 nm": 1.8}, "mean_interband_ε2_from_800_to_2500_nm": 101}, "ground_state": {"method": "r²SCAN", "program": "dft", "energy_above_hull_meV_per_atom": 28, "magnetic_order": "none"}, "notes_on_the_results": {"notes": ["The free electrons' plasma energy is 6.02 eV (6.6 along a, 5.9 along b and 5.4 along c). The plasmon is given for light polarised along a, where the crystal conducts best. That polarisation's ε₁ first rises through zero at 10.49 eV, but with an ε₂ of 2.6 that is too damped to count as a plasmon. With such a loss a zero counts only if its width is under a fifth of its energy, and this one's width is 3.35 eV. That polarisation has no plasmon up to 24 eV.", "Up to 8 eV, the mean ε₂ of the transitions between bands has a local peak of 152 at 0.6 eV. For light polarised along a, the ε₂ of the transitions between bands is already over 1 at 0.3 eV, the lowest energy that is looked at, so no onset is given.", "The absorption of a small sphere of it in water has no strong, clear peak between 0.5 and 5 eV, but rises to 60 μm² per μm³ by 5 eV. The sphere's plasmon needs ε₁ near −3.5 and a small ε₂.", "From 0.47 eV to 0.60 eV, ε₁ is negative for one polarisation and positive for another, and that is the widest of several such stretches. But to count as hyperbolic it has to be larger in size than ε₂ in both, and no such range is 0.05 eV wide. Within that stretch it comes nearest at 0.52 eV, where ε is −56 + 153i along a, −29 + 215i along b and 7.3 + 163i along c."]}, "run_times": {"this_property": ["r²SCAN single point with independent-particle optics (3 atoms, 1,536 k-points, 768-point k-mesh for the optics, 55 bands, k·p interpolation between the k-points): 68 s on 4 vCPUs (AMD EPYC)."]}}